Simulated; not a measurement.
{"formula": "K4(O2)F6", "space_group": "P-1", "property": "orbital make-up of the electronic states", "method": {"name": "r²SCAN, with Löwdin's projections of the states", "program": "our DFT code", "known_error": "In our tests on 61 crystals, our DFT code and VASP agreed within 0.05 eV on a centre and 1 point on a share nine times in ten, but another choice of orbitals often changes a share by 10 to 60% of itself, and typically moves a centre by 0.1 eV, or by 0.3 for an early metal's d and 0.7 for a metal's p."}, "notes": ["Our DFT code projects the states on free atoms' orbitals, made orthogonal by Löwdin's method, and our own script averages over energy, so counts and shares are approximate.", "A shell's centre is the mean energy of the middle 80% of its filled states, over all its element's atoms, and its marks are the means around their 10% and 90% points. Its count includes its share of the bonds, so a formally empty shell has one too.", "What a shell has below the lowest energy that is counted, as in the 2s bands of N, O and F, is left out, so its count can be short.", "Energies are from the valence-band top, and states are counted down to −12 eV, or −17 for K 3p. A shell may have gaps between its marks, so its centre is a mean and needn't be a level. Weight in a distant band can pull a mark far out, and the centre too.", "The shares of the highest filled and the lowest empty state are means over any states that are degenerate with them. Those within 0.3 eV can differ, since a flatter band nearby can outweigh that state.", "The rest of the states lies in shells that aren't named, such as most elements' outer s, or in no orbital, as between the atoms. Most metals' empty p shells aren't projected on, so their neighbours' counts and shares take in part of that weight."], "caution": "The crystal's structure or ground state is in some doubt; see the notes after the results.", "values": {"filled_shells": {"K 3p": {"electrons_per_atom": 6.0, "centre_eV": -9.91, "lower_mark_eV": -10.1, "upper_mark_eV": -9.7}, "O 2p": {"electrons_per_atom": 3.3, "centre_eV": -8.13, "lower_mark_eV": -9.3, "upper_mark_eV": -2.4}, "F 2p": {"electrons_per_atom": 5.7, "centre_eV": -1.05, "lower_mark_eV": -2.1, "upper_mark_eV": -0.1}}, "shares_within_0.3_eV_of_the_valence_band_top_percent": {"F 2p": 97, "the rest": 3}, "shares_within_0.3_eV_of_the_conduction_band_bottom_percent": {"O 2p": 65, "F 2p": 33, "the rest": 2}, "shares_of_the_highest_filled_state_percent": {"F 2p": 98, "the rest": 2}, "shares_of_the_lowest_empty_state_percent": {"O 2p": 67, "F 2p": 32, "the rest": 2}}, "structure": {"cell": {"a": 5.297, "b": 6.518, "c": 8.037, "alpha": 65.9, "beta": 90.21, "gamma": 68.06}, "sites": [["K", "2i", 0.0512, 0.415, 0.2566], ["K", "2i", 0.3309, 0.8699, 0.9187], ["O", "2i", 0.474, 0.5788, 0.4278], ["F", "2i", 0.1396, 0.1842, 0.0537], ["F", "2i", 0.2554, 0.2698, 0.6138], ["F", "2i", 0.4597, 0.5538, 0.7652]], "relaxed_in": "r²SCAN", "starting_structure": "a calculated one from the Alexandria database"}, "ground_state": {"method": "r²SCAN", "program": "our DFT code", "energy_above_hull_meV_per_atom": 72, "magnetic_order": "none"}, "notes_on_the_results": {"notes": ["The highest energy at which K 3p holds most of the states is −9.65 eV, and the next band begins 0.35 eV above that.", "The remaining notes are on the crystal's structure and ground state.", "In r²SCAN, a gap as narrow as this crystal's is often half the real one, or less."]}, "run_times": {"this_property": ["Our DFT code, r²SCAN single point with density of states (12 atoms, 120 k-points, 960-point k-mesh for the density of states): 56 s on 16 vCPUs (Intel Xeon)."]}}